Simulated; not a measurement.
{"formula": "InAlSb2", "space_group": "I-42d", "property": "electronic permittivity and Born charges", "method": {"name": "HSE06 perturbation theory, with the ions held, on the structure from r²SCAN+rVV10", "program": "dft", "known_error": "In our tests of HSE06 on 19 crystals without moments, the electronic permittivity was typically 2% from the measured one, and at worst 35% too low."}, "notes": ["The structure's stability wasn't tested in HSE06.", "The values leave out spin–orbit coupling.", "The remaining notes are on the crystal's structure and ground state.", "Without spin–orbit coupling, a narrow gap in r²SCAN+rVV10 of a compound of Sb, Te, Hg or Tl can be too wide as well as too narrow.", "With spin–orbit coupling a gap in r²SCAN+rVV10 is usually too narrow, so it needn't be nearer the real one than the gap without."], "caution": "Some of these results are doubtful; see the notes after them.", "structure": {"cell": {"a": 6.335, "c": 12.638}, "sites": [["In", "4a", 0, 0, 0], ["Al", "4b", 0, 0, 0.5], ["Sb", "8d", 0.271, 0.25, 0.125]], "relaxed_in": "r²SCAN+rVV10", "starting_structure": "a calculated one from the Alexandria database"}, "values": {"electronic_permittivity": null, "refractive_index": null, "principal_refractive_indices": null, "birefringence": null, "reflectance_below_the_gap": null, "electronic_polarisability_Å3_per_formula_unit": null, "electronic_permittivity_tensor": null, "born_charges_e": null}, "ground_state": {"method": "r²SCAN+rVV10", "program": "dft", "energy_above_hull_meV_per_atom": 0, "magnetic_order": "none"}, "notes_on_the_results": {"notes": ["The numbers that follow are only as calculated, and are too unsure to count as results. The response to a field didn't converge with the k-points of our usual mesh, and no finer one was run.", "Electronic permittivity ε∞, with the ions held: 10.44 in the plane of a and b and 10.30 along c, with a mean of 10.39. Well below the gap and above the vibrations, the mean gives a refractive index of 3.224, and the birefringence is 0.021, with the lower index for a field along c.", "Born charges in e, as means over directions: In +2.26, Al +1.86, Sb −2.06 (principal values −2.24, −2.07 and −1.87).", "Where the gap without exact exchange is narrow or closed, as it is here, HSE06's electronic permittivity can be far off."]}, "run_times": {"this_property": ["HSE06 single point (8 atoms, 32 k-points): 28 s on 16 vCPUs (AMD EPYC).", "HSE06 DFPT permittivity and Born charges with their ground state (8 atoms, 32 k-points): 6.6 min on 16 vCPUs (AMD EPYC).", "Together these used 1.9 vCPU-hours."]}}